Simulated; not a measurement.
{"formula": "Na3Pd3In2", "space_group": "P-62m", "property": "orbital make-up of the electronic states", "method": {"name": "r²SCAN, with Löwdin's projections of the states", "program": "our DFT code", "known_error": "In our tests on 61 crystals, our DFT code and VASP agreed within 0.05 eV on a centre and 1 point on a share nine times in ten, but another choice of orbitals often changes a share by 10 to 60% of itself, and typically moves a centre by 0.1 eV, or by 0.3 for an early metal's d and 0.7 for a metal's p."}, "notes": ["Our DFT code projects the states on free atoms' orbitals, made orthogonal by Löwdin's method, and our own script averages over energy, so counts and shares are approximate.", "A shell's centre is the mean energy of the middle 80% of its filled states, over all its element's atoms, and its marks are the means around their 10% and 90% points. Its count includes its share of the bonds, so a formally empty shell has one too.", "Energies are from the Fermi level, and states are counted down to −12 eV, or −17 for In 5s and In 5p. A shell may have gaps between its marks, so its centre is a mean and needn't be a level. Weight in a distant band can pull a mark far out, and the centre too.", "Densities of states are of both spins, and are converged to about 5%, except beside narrow peaks and in dips. Those at the Fermi level are averaged over about 0.1 eV, so beside a steep edge they take in its tail.", "The rest of the states lies in shells that aren't named, such as most elements' outer s, or in no orbital, as between the atoms. Most metals' empty p shells aren't projected on, so their neighbours' counts and shares take in part of that weight.", "These states are calculated without spin–orbit coupling, which would split In 5p."], "structure": {"cell": {"a": 7.846, "c": 2.964}, "sites": [["Na", "3f", 0.2397, 0, 0], ["Pd", "3g", 0.5909, 0, 0.5], ["In", "2c", "1/3", "2/3", 0]], "relaxed_in": "r²SCAN", "starting_structure": "a calculated one from the Alexandria database"}, "values": {"filled_shells": {"Pd 4d": {"electrons_per_atom": 9.5, "centre_eV": -2.74, "lower_mark_eV": -3.8, "upper_mark_eV": -1.9}, "In 5s": {"electrons_per_atom": 1.2, "centre_eV": -5.98, "lower_mark_eV": -8.0, "upper_mark_eV": -1.6}, "In 5p": {"electrons_per_atom": 2.3, "centre_eV": -2.91, "lower_mark_eV": -6.0, "upper_mark_eV": -0.4}}, "states_at_the_fermi_level_per_eV_per_atom": 0.39, "mean_states_per_eV_per_atom_in_ranges_from_the_fermi_level": {"−1.5 to 0 eV": 0.29, "−0.3 to 0 eV": 0.35, "0 to 0.3 eV": 0.4, "0 to 1.5 eV": 0.29}, "shares_at_the_fermi_level_percent": {"In 5p": 48, "Pd 4d": 19, "In 5s": 3, "the rest": 30}, "states_at_the_fermi_level_per_eV_per_atom_of_its_element": {"Pd 4d": 0.2, "In 5s": 0.055, "In 5p": 0.75}}, "ground_state": {"method": "r²SCAN", "program": "our DFT code", "energy_above_hull_meV_per_atom": 28, "magnetic_order": "none"}, "notes_on_the_results": {"notes": ["Within 1.5 eV of the Fermi level the density of states, per eV and atom and averaged over about 0.1 eV, is highest (0.43) at the upper end of that range. Within 1.5 eV of the Fermi level it is lowest (0.15) at +1.20 eV."]}, "run_times": {"this_property": ["Our DFT code, r²SCAN single point with density of states (8 atoms, 432 k-points, 2,200-point k-mesh for the density of states): 2.0 min on 4 vCPUs (Intel Xeon)."]}}